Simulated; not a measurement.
{"formula": "MgCdTe2", "space_group": "Pm", "property": "large polarons", "method": {"name": "r²SCAN+rVV10, by Fröhlich's model and Feynman's solution of it, from the band masses, the Born charges and the vibrations at Γ, with the response to a field in r²SCAN", "program": "dft", "known_error": "In our tests on six simple semiconductors and halides, the electrons' coupling lay within 20% of the value that follows from measurements in five (listed by Devreese, arXiv:cond-mat/0004497) and was half of it in CuCl (whose measured phonon we took from memory), and holes, edges of d or f bands and compounds of Pb, Bi or Po weren't tested."}, "notes": ["Spin–orbit coupling is left out. Where an edge is made of the levels of Te, other than s levels, it can change that carrier's mass severalfold, and the other values change with the mass.", "Masses are in electron masses, at the polar phonons' energy from each band edge, and α is the Fröhlich coupling. The model leaves out short-range forces, which can trap a carrier whatever its α.", "The remaining notes are on the crystal's structure and ground state.", "The gap in r²SCAN+rVV10 is typically 20 to 30% too narrow, by our tests.", "With spin–orbit coupling a gap in r²SCAN+rVV10 is usually too narrow, so it needn't be nearer the real one than the gap without."], "caution": "The crystal's structure or ground state is in some doubt; see the notes after the results.", "structure": {"cell": {"a": 7.862, "b": 4.66, "c": 7.87, "beta": 108.48}, "sites": [["Mg", "1a", 0, 0, 0], ["Mg", "1b", 0.2502, 0.5, 0.2663], ["Cd", "1a", 0.5095, 0, 0.5082], ["Cd", "1b", 0.5025, 0.5, 0.003], ["Te", "1a", 0.1188, 0, 0.3823], ["Te", "1a", 0.6288, 0, 0.8831], ["Te", "1b", 0.1217, 0.5, 0.8805], ["Te", "1b", 0.6395, 0.5, 0.3842]], "relaxed_in": "r²SCAN+rVV10", "starting_structure": "a calculated one from the Alexandria database"}, "values": {"electron_frohlich_coupling": 0.455, "electron_polaron_binding_meV": 11, "electron_polaron_mass_m_e": 0.17, "hole_frohlich_coupling": 0.921, "hole_polaron_binding_meV": 22, "hole_polaron_mass_m_e": 0.64, "mean_longitudinal_polar_phonon_meV": 24}, "ground_state": {"method": "r²SCAN+rVV10", "program": "dft", "energy_above_hull_meV_per_atom": 71, "magnetic_order": "none"}, "notes_on_the_results": {"notes": ["ε∞ is 5.92 and ε₀ is 8.25, and 1/ε∞ − 1/ε₀, as a mean over directions, is 0.0475. The longitudinal polar modes that screen most lie between 18 and 34 meV.", "Electrons, at Γ: the conductivity mass is 0.15, and α uses ⟨√m⟩² = 0.15. Summed over the polar modes, α is 0.45, and with a mean phonon of 24 meV the length √(ħ/2mω) is 32.5 Å. The polaron is bound by 10.8 meV, and its mass is 0.17.", "Holes, at Γ: the conductivity mass is 0.50, and α uses ⟨√m⟩² = 0.63. Summed over the polar modes, α is 0.92, and with a mean phonon of 24 meV the length √(ħ/2mω) is 15.9 Å. The polaron is bound by 22.3 meV, and its mass is 0.64. With the band's anisotropy, the coupling adds to the polaron's mass, to first order, as α = 1.36 would in a round band. By direction and band, the masses run from about 0.14 to 2.8 or more, so one mass stands for them only roughly.", "Each band within 0.12 eV of an edge is calculated out to 0.4 Å⁻¹ from it, and interpolated smoothly between the calculated directions. The conductivity mass is from the carriers' mean squared speed in those bands, by Boltzmann's weights. Their kT is set to two fifths of the phonons' energy, so that a parabolic band's current would be carried at that energy.", "For the coupling and the range of masses, a band is taken as a parabola in each direction, which understates α and the polaron's mass where it flattens further out. Where it doesn't reach the phonons' energy, the parabola is fitted where it comes nearest to that, and is rough. In the coupling, a split-off band counts by its Boltzmann factor at 300 K, or is left out if it's over 0.04 eV away and flat in some direction. A polaron's mass is the conductivity mass times the factor that Feynman's whole solution gives for the ellipsoid that best fits its band.", "The remaining notes are on the crystal's structure and ground state.", "Another structure of this formula, one from the Materials Project in space group R3m, lies 68 meV per atom below the crystal."]}, "run_times": {"this_property": ["r²SCAN+rVV10 finite-difference Γ-point phonons with their ground state (8 atoms, 54 k-points): 83 s on 16 vCPUs (AMD EPYC).", "r²SCAN DFPT permittivity and Born charges with their ground state (8 atoms, 54 k-points, 128-point k-mesh for the density and further k-points of its own for the field's response): 2.1 min on 16 vCPUs (AMD EPYC).", "r²SCAN+rVV10 single point with band energies (8 atoms, 32 k-points, bands at 105 k-points): 14 s on 16 vCPUs (AMD EPYC).", "r²SCAN+rVV10 single point with band energies (8 atoms, 32 k-points, bands at 169 k-points): 31 s on 4 vCPUs (Intel Xeon).", "Together these used 62 vCPU-minutes."]}}